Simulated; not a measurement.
{"series": "Permittivity and gap: rutile TiO₂ with n times 1 Sc for Ti and 1 Cl for O, in the lowest arrangement found, stress-free", "what_changes": "the share", "about": "These values are gathered from the members' own records, and the series may have further members that aren't given here. A pair of members is compared in the methods that have both. The methods disagree on it if two put it in opposite orders, each by more than any stated margin, and it's otherwise too close to tell if one is within that margin. Signs are counted likewise. A percentage is null where the mean size is within the margin. Agreement between methods doesn't show that they're right.", "quantities": [{"quantity": "1000 over the mean static permittivity"}, {"quantity": "the permittivity between fields of ±1 MV/cm along the most polarisable axis", "methods_and_checks": [{"for": ["n = 0"], "about": "DFT in VASP at 0 K, in small ordered cells, from structures that the learned potential PET-MAD proposed. Each functional has its own relaxations. Of the checks against measurements that bear on such cells, r²SCAN+rVV10 passed none and missed 1, as the members' records say."}, {"for": ["n = 1 in 16 formula units, Ti₁₅ScO₃₁Cl", "n = 1 in 8 formula units, Ti₇ScO₁₅Cl", "n = 2 in 8 formula units, Ti₆Sc₂O₁₄Cl₂"], "about": "DFT in VASP at 0 K, in small ordered cells, from structures that the learned potential PET-MAD proposed. Each functional has its own relaxations. Of the checks against measurements that bear on such cells, r²SCAN+rVV10 passed none and missed 1, as the members' records say. A doped cell is one arrangement in one shape of cell, either of which can decide the sign of a change."}], "members": [{"member": "n = 0", "note": "Its own record lists a doubt.", "r²SCAN+rVV10": 304.0, "LDA": 272.0}, {"member": "n = 1 in 16 formula units, Ti₁₅ScO₃₁Cl", "note": "Its own record lists a doubt.", "r²SCAN+rVV10": 138.0, "LDA": 157.0}, {"member": "n = 1 in 8 formula units, Ti₇ScO₁₅Cl", "note": "The field switches it in every functional. Its own record lists a doubt.", "r²SCAN+rVV10": 110.0, "LDA": 113.0}, {"member": "n = 2 in 8 formula units, Ti₆Sc₂O₁₄Cl₂", "note": "As the cell repeats, its added Sc atoms form endless sheets of sites under 4.7 Å apart. Its own record lists a doubt.", "r²SCAN+rVV10": 121.0, "LDA": 88.3}], "agreement": {"margin": 8.2, "all methods": {"on_each_member's_sign": {"agree": 4, "disagree": 0}, "on_each_pair's_order": {"agree": 4, "disagree": 1, "too_close_to_tell": 1}}, "LDA against r²SCAN+rVV10": {"on_each_member's_sign": {"agree": 4, "disagree": 0}, "on_each_pair's_order": {"agree": 5, "disagree": 1}, "mean_difference": -10.7, "mean_absolute_difference_as_percent_of_the_mean_size": 12.9, "mean_absolute_difference_in_changes_between_members_as_percent_of_their_mean_size": 31.7}}}, {"quantity": "the gap, in eV", "methods_and_checks": [{"for": ["n = 0"], "about": "DFT in VASP at 0 K, in small ordered cells, from structures that the learned potential PET-MAD proposed. Each functional has its own relaxations, but for the hybrids and any G₀W₀, which are on the r²SCAN+rVV10 structures. Of the checks against measurements that bear on such cells, HSE06 passed 1 and missed none, as the members' records say."}, {"for": ["n = 1 in 16 formula units, Ti₁₅ScO₃₁Cl", "n = 1 in 8 formula units, Ti₇ScO₁₅Cl", "n = 2 in 8 formula units, Ti₆Sc₂O₁₄Cl₂"], "about": "DFT in VASP at 0 K, in small ordered cells, from structures that the learned potential PET-MAD proposed. Each functional has its own relaxations, but for the hybrids and any G₀W₀, which are on the r²SCAN+rVV10 structures. Of the checks against measurements that bear on such cells, HSE06 passed 1 and missed none, as the members' records say. A doped cell is one arrangement in one shape of cell, either of which can decide the sign of a change."}], "members": [{"member": "n = 0", "note": "Its own record lists a doubt.", "r²SCAN+rVV10": 2.21, "LDA": 1.84, "HSE06": 3.4, "dielectric-dependent hybrid": 3.0, "G₀W₀": 3.56}, {"member": "n = 1 in 16 formula units, Ti₁₅ScO₃₁Cl", "note": "Its own record lists a doubt.", "r²SCAN+rVV10": 2.32, "LDA": 1.88, "HSE06": 3.5, "dielectric-dependent hybrid": 3.22}, {"member": "n = 1 in 8 formula units, Ti₇ScO₁₅Cl", "note": "Its own record lists a doubt.", "r²SCAN+rVV10": 2.38, "LDA": 1.9, "HSE06": 3.55, "dielectric-dependent hybrid": 3.36}, {"member": "n = 2 in 8 formula units, Ti₆Sc₂O₁₄Cl₂", "note": "As the cell repeats, its added Sc atoms form endless sheets of sites under 4.7 Å apart. Its own record lists a doubt.", "r²SCAN+rVV10": 2.54, "LDA": 2.04, "HSE06": 3.66, "dielectric-dependent hybrid": 3.53}], "agreement": {"margin": 0.02, "all methods": {"on_each_member's_sign": {"agree": 4, "disagree": 0}, "on_each_pair's_order": {"agree": 5, "disagree": 0, "too_close_to_tell": 1}}, "LDA against r²SCAN+rVV10": {"on_each_member's_sign": {"agree": 4, "disagree": 0}, "on_each_pair's_order": {"agree": 5, "disagree": 0, "too_close_to_tell": 1}, "mean_difference": -0.447, "mean_absolute_difference_as_percent_of_the_mean_size": 18.9, "mean_absolute_difference_in_changes_between_members_as_percent_of_their_mean_size": 41.0}, "HSE06 against r²SCAN+rVV10": {"on_each_member's_sign": {"agree": 4, "disagree": 0}, "on_each_pair's_order": {"agree": 6, "disagree": 0}, "mean_difference": 1.17, "mean_absolute_difference_as_percent_of_the_mean_size": 49.3, "mean_absolute_difference_in_changes_between_members_as_percent_of_their_mean_size": 21.0}, "dielectric-dependent hybrid against r²SCAN+rVV10": {"on_each_member's_sign": {"agree": 4, "disagree": 0}, "on_each_pair's_order": {"agree": 6, "disagree": 0}, "mean_difference": 0.915, "mean_absolute_difference_as_percent_of_the_mean_size": 38.7, "mean_absolute_difference_in_changes_between_members_as_percent_of_their_mean_size": 64.8}}}]}